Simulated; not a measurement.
{"formula": "Sb2O3", "space_group": "Pccn", "property": "point defect", "of": {"defect": "Eu on Sb's site"}, "method": {"name": "HSE06 supercell at one k-point, with the atoms held where r²SCAN left them after a search in PBEsol, and corrected for its size", "program": "VASP 6.6.1, with our DFT code for the band gap and the permittivities, and pydefect 0.10.1 for the correction", "known_error": "Levels of a 4f shell weren't checked against measurement, but in r²SCAN Eu's lay 1.1 and 2.9 eV nearer the valence band, in two crystals, than an empirical model of spectra puts them."}, "notes": ["Charges from +2 to −2 were calculated, in a supercell of 80 atoms whose images lie 10.9 Å apart. There, at one mean-value k-point, away from Γ, VASP relaxed 16 defect structures with PBEsol, and then, with r²SCAN, the best at each charge that the defect held. A relaxation stops, often at its first step in the second functional, once it is predicted to gain under 4 meV more in the first or 8 meV in the second, and that gain is counted. One that runs out of steps may have up to 50 meV left. The size correction (after Kumagai and Oba) uses a static permittivity taken as 13 to over 200 by axis. In our DFT code's perturbation theory with r²SCAN a polar vibration is too near zero in frequency to fix the permittivity, and that vibration is taken as real and very soft.", "Each charge's spin was set by Hund's rule. An electron that might trap itself beside it wasn't sought.", "The remaining notes are on the crystal's structure and ground state.", "The gap in r²SCAN is typically 20 to 30% too narrow, by our tests."], "caution": "Some of these results are doubtful; see the notes after them.", "values": {"stable_charges": null, "transition_levels": null}, "structure": {"cell": {"a": 5.029, "b": 12.519, "c": 5.438}, "sites": [["Sb", "8e", 0.0465, 0.1274, 0.1786], ["O", "4c", 0.25, 0.25, 0.0247], ["O", "8e", 0.152, 0.0592, 0.8567]], "relaxed_in": "r²SCAN", "starting_structure": "a measured one from the Crystallography Open Database"}, "ground_state": {"method": "r²SCAN", "program": "our DFT code", "energy_above_hull_meV_per_atom": 0, "magnetic_order": "none"}, "notes_on_the_results": {"notes": ["VASP then ran HSE06 on four of the defect's structures and on the perfect cell, with the atoms held. Those are the states that were stable in r²SCAN or might become so, with any other spin that lay lowest in PBEsol but that neither of the two could hold, and the hybrid hasn't tested any other charge. The valence-band top is the perfect cell's highest level, moved by r²SCAN's step from its k-point to the true top, and the gap of 3.2 eV is HSE06's by our DFT code. These values leave out spin–orbit coupling, which hardly changes the ground state's gap.", "Its levels in HSE06 aren't settled, since not every run finished soundly.", "Counting from the valence-band top, the study from r²SCAN's energies, in the same gap, has (0/−1) at 1.52 eV.", "These further numbers aren't settled. By HSE06's own states, at +2 and −1, the charge is −1 throughout the gap.", "Another form of this crystal is 2 meV per atom lower, so this one may be unstable to a distortion that this supercell can't hold."]}, "run_times": {"this_property": ["Our DFT code, r²SCAN single point, 2 runs (20 atoms): 15 s (36 k-points) and 28 s (120 k-points) on 4 vCPUs (AMD EPYC).", "Our DFT code, HSE06 single point (20 atoms, 36 k-points): 77 s on 16 vCPUs (AMD EPYC).", "Our DFT code, r²SCAN single point with band energies (20 atoms, 64 k-points, bands at 4 k-points): 23 s on 4 vCPUs (AMD EPYC).", "Our DFT code, r²SCAN DFPT Γ-point phonons, permittivity and Born charges with their ground state (20 atoms, 48 k-points, further k-points of its own for the field's response): 67 s on 16 vCPUs (AMD EPYC).", "Our DFT code, r²SCAN DFPT Γ-point phonons with their ground state (20 atoms, 160 k-points): 1.9 min on 16 vCPUs (AMD EPYC).", "pydefect, finite-size charge corrections, 21 runs: 3 to 5 s each on 4 vCPUs, summing to 78 s.", "Its runs, timed or not, include those on the perfect crystal, and the semilocal search for the defect's structures."]}}